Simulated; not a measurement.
{"material": "amorphous Er₂Si₂O₇ on GaN", "family": "amorphous insulators on GaN and silicon carbide", "design": {"channel": "GaN", "host": "Er", "guest": "Si", "share": 0.5, "nitrogen": 0}, "what": "one periodic stack of amorphous Er₂Si₂O₇ and GaN(0001), with two interfaces", "formula": "Er20Ga120H18N120O79Si20", "method": "Quenched from the melt with the learned potential PET-MAD, and partly relaxed in r²SCAN (our DFT code) with the channel's inner planes held. The barriers use this stack's line-up, HSE06 edges for the channel, and dielectric-dependent PBE0 edges for the vibrating glass. The channel is two mirrored halves, whose backs are capped with hydrogen and face each other across a gap.", "check_against_measurements": {"summary": "Barriers for holes were compared with 18 photoemission values from three groups, mostly of simple oxides on GaN. A change of insulator within one group's values was 0.63 eV off, against 1.03 eV for predicting no change, but among the metal oxides alone it was hardly better than predicting no change. Barriers for electrons failed the same check (1.6 eV off, no better than no change), and oxynitrides, the interface's own dipole and the other properties are unchecked.", "properties": {"barrier for holes": {"bar": "missed, with an error in a change of 0.63 eV, where 0.5 was allowed and predicting no change gives 1.03", "least_change_taken_as_resolved": "0.65 eV"}}, "failed": {"barrier for electrons": "an error in a change of 1.63 eV, against a bar of 0.50 and 1.60 for predicting no change"}}, "known_limit": "Against 12 measured cases on GaN and SiC, ten of this method's conduction edges were within about 0.8 eV, as often high as low. MgO's was about 3 eV too low, and that of an oxide of Al and Ti 1.5 eV too high. So a change in the barrier for electrons between insulators was no better than predicting none. Where our DFT code holds a lanthanide's 4f shell in the core, it uses pslibrary's PAW files with an added f projector. That projector was set by agreement with VASP, so a repeat in VASP isn't wholly independent.", "caveats": ["The learned potential treated Er as Y. DFT has Er with its 4f shell in the core, so the edges leave out any 4f levels.", "By our own rule, a cell is partly crystallised if its cations' strongest Bragg peak is over half a perfect crystal's. Glassy ones have 0.15 to 0.4 of it, and some lie between.", "The hybrid's gaps of these glasses can miss those of real films by about 2 eV either way. Silica's is 9.9 eV against a measured 8.9 (Afanas'ev and Stesmans, 2000), and MgO's barriers on GaN are 2.3 eV for holes and 0.1 for electrons, against a measured 1.2 and 2.8 (Supardan and colleagues, 2019)."], "against_photoemission": "This very pair wasn't compared. In the check's SiO₂ on GaN, the barrier for holes is within 0.1 eV of the median of 2 series of measurements (whose values span 1.2 eV). This design may miss by another amount.", "quench_ps": 13.8, "partly_crystallised": false, "strongest_bragg_peak_of_the_cations": 0.291, "barriers_ev": {"electrons": 3.207, "holes": 0.941}, "r2scan_gap_at_one_k_point_ev": 1.995, "largest_force_left_ev_angstrom": 0.109, "structure_from_learned_potential": {"lattice_angstrom": [[9.567, 5.524, 0.0], [-9.567, 5.524, 0.0], [0.0, 0.0, 46.025]], "sites_fractional": [["Ga", 0.0025, 0.4993, 0.6086], ["Ga", 0.1622, 0.8339, 0.6113], ["Ga", 0.0011, 0.0019, 0.6069], ["Ga", 0.1772, 0.3359, 0.6085], ["Ga", 0.3334, 0.6659, 0.6117], ["Ga", 0.3361, 0.1661, 0.6082], ["Ga", 0.5044, 0.5013, 0.6088], ["Ga", 0.6722, 0.8413, 0.6111], ["Ga", 0.4977, 0.999, 0.6112], ["Ga", 0.6681, 0.3344, 0.6105], ["Ga", 0.8339, 0.6654, 0.6068], ["Ga", 0.8328, 0.1675, 0.6096], ["N", 0.1669, 0.6697, 0.5972], ["N", 0.3295, 0.9964, 0.5962], ["N", 0.1694, 0.1668, 0.595], ["N", 0.3392, 0.5046, 0.5951], ["N", 0.5002, 0.833, 0.5967], ["N", 0.5037, 0.3331, 0.5951], ["N", 0.6682, 0.671, 0.5962], ["N", 0.8361, 0.0053, 0.595], ["N", 0.6651, 0.1661, 0.5964], ["N", 0.8348, 0.4986, 0.5951], ["N", 0.0005, 0.8336, 0.5945], ["N", 0.0055, 0.3322, 0.596], ["Ga", 0.1673, 0.6676, 0.5538], ["Ga", 0.3328, 0.999, 0.5535], ["Ga", 0.1673, 0.167, 0.5526], ["Ga", 0.3345, 0.5014, 0.553], ["Ga", 0.4998, 0.8331, 0.5541], ["Ga", 0.501, 0.3334, 0.5529], ["Ga", 0.6664, 0.6679, 0.5533], ["Ga", 0.833, 0.0007, 0.5528], ["Ga", 0.6659, 0.1663, 0.5537], ["Ga", 0.8331, 0.499, 0.5528], ["Ga", 0.0011, 0.8335, 0.5525], ["Ga", 0.0007, 0.3326, 0.5532], ["N", 0.0, 0.5, 0.5393], ["N", 0.1667, 0.8333, 0.5393], ["N", 0.0, 0.0, 0.5393], ["N", 0.1667, 0.3333, 0.5393], ["N", 0.3333, 0.6667, 0.5393], ["N", 0.3333, 0.1667, 0.5393], ["N", 0.5, 0.5, 0.5393], ["N", 0.6667, 0.8333, 0.5393], ["N", 0.5, 0.0, 0.5393], ["N", 0.6667, 0.3333, 0.5393], ["N", 0.8333, 0.6667, 0.5393], ["N", 0.8333, 0.1667, 0.5393], ["Ga", 0.0, 0.5, 0.4968], ["Ga", 0.1667, 0.8333, 0.4968], ["Ga", 0.0, 0.0, 0.4968], ["Ga", 0.1667, 0.3333, 0.4968], ["Ga", 0.3333, 0.6667, 0.4968], ["Ga", 0.3333, 0.1667, 0.4968], ["Ga", 0.5, 0.5, 0.4968], ["Ga", 0.6667, 0.8333, 0.4968], ["Ga", 0.5, 0.0, 0.4968], ["Ga", 0.6667, 0.3333, 0.4968], ["Ga", 0.8333, 0.6667, 0.4968], ["Ga", 0.8333, 0.1667, 0.4968], ["N", 0.1667, 0.6667, 0.4828], ["N", 0.3333, 1.0, 0.4828], ["N", 0.1667, 0.1667, 0.4828], ["N", 0.3333, 0.5, 0.4828], ["N", 0.5, 0.8333, 0.4828], ["N", 0.5, 0.3333, 0.4828], ["N", 0.6667, 0.6667, 0.4828], ["N", 0.8333, 1.0, 0.4828], ["N", 0.6667, 0.1667, 0.4828], ["N", 0.8333, 0.5, 0.4828], ["N", 0.0, 0.8333, 0.4828], ["N", 1.0, 0.3333, 0.4828], ["Ga", 0.1667, 0.6667, 0.4403], ["Ga", 0.3333, 1.0, 0.4403], ["Ga", 0.1667, 0.1667, 0.4403], ["Ga", 0.3333, 0.5, 0.4403], ["Ga", 0.5, 0.8333, 0.4403], ["Ga", 0.5, 0.3333, 0.4403], ["Ga", 0.6667, 0.6667, 0.4403], ["Ga", 0.8333, 1.0, 0.4403], ["Ga", 0.6667, 0.1667, 0.4403], ["Ga", 0.8333, 0.5, 0.4403], ["Ga", 0.0, 0.8333, 0.4403], ["Ga", 1.0, 0.3333, 0.4403], ["N", 0.0, 0.5, 0.4264], ["N", 0.1667, 0.8333, 0.4264], ["N", 0.0, 0.0, 0.4264], ["N", 0.1667, 0.3333, 0.4264], ["N", 0.3333, 0.6667, 0.4264], ["N", 0.3333, 0.1667, 0.4264], ["N", 0.5, 0.5, 0.4264], ["N", 0.6667, 0.8333, 0.4264], ["N", 0.5, 0.0, 0.4264], ["N", 0.6667, 0.3333, 0.4264], ["N", 0.8333, 0.6667, 0.4264], ["N", 0.8333, 0.1667, 0.4264], ["Ga", 0.0, 0.5, 0.3839], ["Ga", 0.1667, 0.8333, 0.3839], ["Ga", 0.0, 0.0, 0.3839], ["Ga", 0.1667, 0.3333, 0.3839], ["Ga", 0.3333, 0.6667, 0.3839], ["Ga", 0.3333, 0.1667, 0.3839], ["Ga", 0.5, 0.5, 0.3839], ["Ga", 0.6667, 0.8333, 0.3839], ["Ga", 0.5, 0.0, 0.3839], ["Ga", 0.6667, 0.3333, 0.3839], ["Ga", 0.8333, 0.6667, 0.3839], ["Ga", 0.8333, 0.1667, 0.3839], ["N", 0.1667, 0.6667, 0.37], ["N", 0.3333, 1.0, 0.37], ["N", 0.1667, 0.1667, 0.37], ["N", 0.3333, 0.5, 0.37], ["N", 0.5, 0.8333, 0.37], ["N", 0.5, 0.3333, 0.37], ["N", 0.6667, 0.6667, 0.37], ["N", 0.8333, 1.0, 0.37], ["N", 0.6667, 0.1667, 0.37], ["N", 0.8333, 0.5, 0.37], ["N", 0.0, 0.8333, 0.37], ["N", 1.0, 0.3333, 0.37], ["H", 0.3333, 1.0, 0.3478], ["H", 0.1667, 0.1667, 0.3478], ["H", 0.3333, 0.5, 0.3478], ["H", 0.5, 0.8333, 0.3478], ["H", 0.6667, 0.6667, 0.3478], ["H", 0.6667, 0.1667, 0.3478], ["H", 0.8333, 0.5, 0.3478], ["H", 0.0, 0.8333, 0.3478], ["H", 1.0, 0.3333, 0.3478], ["Ga", 0.9942, 0.5029, 0.9999], ["Ga", 0.1674, 0.8362, 0.0018], ["Ga", 0.0017, 0.0038, 0.9995], ["Ga", 0.1566, 0.3292, 0.9977], ["Ga", 0.33, 0.6665, 0.9971], ["Ga", 0.3316, 0.169, 0.0004], ["Ga", 0.4971, 0.4997, 0.9987], ["Ga", 0.6652, 0.8364, 0.9971], ["Ga", 0.4934, 0.9965, 0.0015], ["Ga", 0.6599, 0.3302, 0.0046], ["Ga", 0.829, 0.669, 0.0061], ["Ga", 0.8293, 0.1678, 0.001], ["N", 0.1644, 0.6671, 0.0133], ["N", 0.3322, 0.0029, 0.0154], ["N", 0.1644, 0.1692, 0.0142], ["N", 0.3275, 0.498, 0.0118], ["N", 0.4961, 0.8306, 0.0132], ["N", 0.4947, 0.3347, 0.0149], ["N", 0.6626, 0.6688, 0.014], ["N", 0.8339, 0.0014, 0.0128], ["N", 0.6617, 0.1629, 0.0159], ["N", 0.8283, 0.5015, 0.0147], ["N", 0.9978, 0.8346, 0.014], ["N", 0.9935, 0.3366, 0.0139], ["Ga", 0.1674, 0.6665, 0.056], ["Ga", 0.3342, 0.0012, 0.0571], ["Ga", 0.1666, 0.1677, 0.0562], ["Ga", 0.3319, 0.4995, 0.055], ["Ga", 0.4993, 0.8322, 0.0557], ["Ga", 0.498, 0.3335, 0.0569], ["Ga", 0.6643, 0.667, 0.0567], ["Ga", 0.8332, 0.9997, 0.0557], ["Ga", 0.6662, 0.1651, 0.0575], ["Ga", 0.8336, 0.4997, 0.0576], ["Ga", 0.0011, 0.8351, 0.0572], ["Ga", 0.9998, 0.3337, 0.0562], ["N", 0.0, 0.5, 0.0703], ["N", 0.1667, 0.8333, 0.0703], ["N", 0.0, 0.0, 0.0703], ["N", 0.1667, 0.3333, 0.0703], ["N", 0.3333, 0.6667, 0.0703], ["N", 0.3333, 0.1667, 0.0703], ["N", 0.5, 0.5, 0.0703], ["N", 0.6667, 0.8333, 0.0703], ["N", 0.5, 0.0, 0.0703], ["N", 0.6667, 0.3333, 0.0703], ["N", 0.8333, 0.6667, 0.0703], ["N", 0.8333, 0.1667, 0.0703], ["Ga", 0.0, 0.5, 0.1129], ["Ga", 0.1667, 0.8333, 0.1129], ["Ga", 0.0, 0.0, 0.1129], ["Ga", 0.1667, 0.3333, 0.1129], ["Ga", 0.3333, 0.6667, 0.1129], ["Ga", 0.3333, 0.1667, 0.1129], ["Ga", 0.5, 0.5, 0.1129], ["Ga", 0.6667, 0.8333, 0.1129], ["Ga", 0.5, 0.0, 0.1129], ["Ga", 0.6667, 0.3333, 0.1129], ["Ga", 0.8333, 0.6667, 0.1129], ["Ga", 0.8333, 0.1667, 0.1129], ["N", 0.1667, 0.6667, 0.1268], ["N", 0.3333, 1.0, 0.1268], ["N", 0.1667, 0.1667, 0.1268], ["N", 0.3333, 0.5, 0.1268], ["N", 0.5, 0.8333, 0.1268], ["N", 0.5, 0.3333, 0.1268], ["N", 0.6667, 0.6667, 0.1268], ["N", 0.8333, 1.0, 0.1268], ["N", 0.6667, 0.1667, 0.1268], ["N", 0.8333, 0.5, 0.1268], ["N", 0.0, 0.8333, 0.1268], ["N", 1.0, 0.3333, 0.1268], ["Ga", 0.1667, 0.6667, 0.1693], ["Ga", 0.3333, 1.0, 0.1693], ["Ga", 0.1667, 0.1667, 0.1693], ["Ga", 0.3333, 0.5, 0.1693], ["Ga", 0.5, 0.8333, 0.1693], ["Ga", 0.5, 0.3333, 0.1693], ["Ga", 0.6667, 0.6667, 0.1693], ["Ga", 0.8333, 1.0, 0.1693], ["Ga", 0.6667, 0.1667, 0.1693], ["Ga", 0.8333, 0.5, 0.1693], ["Ga", 0.0, 0.8333, 0.1693], ["Ga", 1.0, 0.3333, 0.1693], ["N", 0.0, 0.5, 0.1832], ["N", 0.1667, 0.8333, 0.1832], ["N", 0.0, 0.0, 0.1832], ["N", 0.1667, 0.3333, 0.1832], ["N", 0.3333, 0.6667, 0.1832], ["N", 0.3333, 0.1667, 0.1832], ["N", 0.5, 0.5, 0.1832], ["N", 0.6667, 0.8333, 0.1832], ["N", 0.5, 0.0, 0.1832], ["N", 0.6667, 0.3333, 0.1832], ["N", 0.8333, 0.6667, 0.1832], ["N", 0.8333, 0.1667, 0.1832], ["Ga", 0.0, 0.5, 0.2257], ["Ga", 0.1667, 0.8333, 0.2257], ["Ga", 0.0, 0.0, 0.2257], ["Ga", 0.1667, 0.3333, 0.2257], ["Ga", 0.3333, 0.6667, 0.2257], ["Ga", 0.3333, 0.1667, 0.2257], ["Ga", 0.5, 0.5, 0.2257], ["Ga", 0.6667, 0.8333, 0.2257], ["Ga", 0.5, 0.0, 0.2257], ["Ga", 0.6667, 0.3333, 0.2257], ["Ga", 0.8333, 0.6667, 0.2257], ["Ga", 0.8333, 0.1667, 0.2257], ["N", 0.1667, 0.6667, 0.2396], ["N", 0.3333, 1.0, 0.2396], ["N", 0.1667, 0.1667, 0.2396], ["N", 0.3333, 0.5, 0.2396], ["N", 0.5, 0.8333, 0.2396], ["N", 0.5, 0.3333, 0.2396], ["N", 0.6667, 0.6667, 0.2396], ["N", 0.8333, 1.0, 0.2396], ["N", 0.6667, 0.1667, 0.2396], ["N", 0.8333, 0.5, 0.2396], ["N", 0.0, 0.8333, 0.2396], ["N", 1.0, 0.3333, 0.2396], ["H", 0.3333, 1.0, 0.2618], ["H", 0.1667, 0.1667, 0.2618], ["H", 0.3333, 0.5, 0.2618], ["H", 0.5, 0.8333, 0.2618], ["H", 0.6667, 0.6667, 0.2618], ["H", 0.6667, 0.1667, 0.2618], ["H", 0.8333, 0.5, 0.2618], ["H", 0.0, 0.8333, 0.2618], ["H", 1.0, 0.3333, 0.2618], ["O", 0.8298, 0.1898, 0.651], ["O", 0.4666, 0.9858, 0.6501], ["O", 0.8151, 0.4857, 0.9131], ["Er", 0.5799, 0.8, 0.8027], ["O", 0.557, 0.8731, 0.8474], ["Si", 0.5535, 0.4446, 0.8098], ["O", 0.9781, 0.5241, 0.9606], ["O", 0.5895, 0.4155, 0.8427], ["Er", 0.7434, 0.1019, 0.8412], ["O", 0.9857, 0.4438, 0.7503], ["O", 0.4236, 0.2988, 0.897], ["O", 0.9362, 0.3249, 0.9135], ["Er", 0.5143, 0.6744, 0.9305], ["O", 0.5013, 0.015, 0.9603], ["Er", 0.3161, 0.9979, 0.6808], ["O", 0.6036, 0.6077, 0.8022], ["Er", 0.5709, 0.1628, 0.7749], ["O", 0.7735, 0.0906, 0.8913], ["Si", 0.8425, 0.7525, 0.9097], ["O", 0.5145, 0.464, 0.6483], ["Si", 0.2339, 0.0144, 0.7449], ["O", 0.3432, 0.7119, 0.7925], ["O", 0.1954, 0.9791, 0.9146], ["O", 0.7102, 0.3527, 0.6505], ["O", 0.8877, 0.8215, 0.6913], ["O", 0.3217, 0.668, 0.9567], ["O", 0.9566, 0.2814, 0.8527], ["Er", 0.2677, 0.7256, 0.7419], ["O", 0.4901, 0.7315, 0.7392], ["O", 0.7824, 0.1497, 0.9612], ["O", 0.3977, 0.9606, 0.8781], ["O", 0.1635, 0.0879, 0.7642], ["O", 0.3174, 0.6499, 0.6512], ["O", 0.6255, 0.3964, 0.7849], ["Si", 0.6389, 0.8892, 0.7429], ["Er", 0.8016, 0.5211, 0.8616], ["Er", 0.1443, 0.4783, 0.9309], ["O", 0.0953, 0.5951, 0.7073], ["O", 0.6647, 0.8294, 0.9585], ["O", 0.0526, 0.239, 0.694], ["Er", 0.8697, 0.0371, 0.6808], ["O", 0.523, 0.5054, 0.9597], ["Si", 0.2259, 0.6692, 0.8173], ["O", 0.9074, 0.716, 0.9397], ["O", 0.7531, 0.2202, 0.7513], ["O", 0.1911, 0.0423, 0.7117], ["Er", 0.7485, 0.6123, 0.764], ["Si", 0.4654, 0.5907, 0.721], ["O", 0.3158, 0.1549, 0.9604], ["Er", 0.6928, 0.5903, 0.6863], ["Si", 0.8408, 0.3377, 0.6618], ["Si", 0.4234, 0.832, 0.8676], ["O", 0.8648, 0.3588, 0.6965], ["O", 0.1157, 0.2431, 0.8159], ["Er", 0.9554, 0.999, 0.7858], ["Er", 0.9401, 0.1191, 0.927], ["O", 0.1367, 0.1911, 0.8991], ["O", 0.0222, 0.8993, 0.8286], ["Er", 0.5915, 0.4063, 0.9289], ["Si", 0.9076, 0.2793, 0.7624], ["O", 0.6868, 0.9528, 0.7106], ["Er", 0.1645, 0.4698, 0.6793], ["Si", 0.2637, 0.2755, 0.8313], ["O", 0.3453, 0.1828, 0.6487], ["Si", 0.3657, 0.3324, 0.6611], ["Si", 0.1799, 0.0134, 0.9481], ["Si", 0.292, 0.3289, 0.8926], ["O", 0.7432, 0.8459, 0.7597], ["O", 0.1029, 0.6558, 0.9158], ["O", 0.5807, 0.952, 0.7675], ["O", 0.6758, 0.6359, 0.9084], ["O", 0.0976, 0.3053, 0.96], ["O", 0.1366, 0.7453, 0.8101], ["O", 0.2371, 0.3515, 0.6474], ["O", 0.4024, 0.1108, 0.7461], ["O", 0.6447, 0.1984, 0.9182], ["O", 0.8753, 0.6107, 0.8211], ["Er", 0.4806, 0.1787, 0.8582], ["O", 0.8317, 0.5512, 0.7231], ["O", 0.9885, 0.1938, 0.7555], ["O", 0.2866, 0.7145, 0.8501], ["O", 0.187, 0.855, 0.7514], ["O", 0.6937, 0.8857, 0.6496], ["O", 0.3711, 0.3344, 0.6954], ["O", 0.2647, 0.1407, 0.8455], ["O", 0.9064, 0.2824, 0.7987], ["O", 0.7288, 0.2916, 0.8694], ["O", 0.8919, 0.9168, 0.9068], ["O", 0.0376, 0.0129, 0.9594], ["Si", 0.9682, 0.8325, 0.6611], ["O", 0.1865, 0.8783, 0.9629], ["Er", 0.3075, 0.8522, 0.9245], ["Si", 0.9516, 0.5965, 0.9318], ["O", 0.6449, 0.2974, 0.9653], ["O", 0.1332, 0.4993, 0.8183], ["O", 0.5777, 0.5477, 0.7321], ["O", 0.5674, 0.126, 0.8222], ["O", 0.789, 0.9729, 0.8146], ["Si", 0.6447, 0.1588, 0.9519], ["Er", 0.1884, 0.2441, 0.7276], ["Er", 0.0761, 0.9763, 0.8738], ["O", 0.1234, 0.8473, 0.6533], ["O", 0.8495, 0.6812, 0.647], ["O", 0.3642, 0.8588, 0.7044], ["O", 0.4254, 0.7678, 0.8998], ["O", 0.5266, 0.6478, 0.6888], ["O", 0.3831, 0.3489, 0.8068], ["Er", 0.5008, 0.8298, 0.6746], ["O", 0.991, 0.4623, 0.6485], ["O", 0.292, 0.3789, 0.8589], ["Si", 0.9982, 0.7624, 0.8105], ["O", 0.9865, 0.9782, 0.647], ["Si", 0.7869, 0.2418, 0.897], ["Si", 0.939, 0.4916, 0.7198], ["Si", 0.0336, 0.3343, 0.8227], ["O", 0.9232, 0.7349, 0.8817], ["O", 0.9436, 0.7886, 0.7795], ["O", 0.2948, 0.4982, 0.723], ["O", 0.32, 0.4617, 0.9128]]}, "structure_after_r2scan": {"lattice_angstrom": [[9.567, 5.524, 0.0], [-9.567, 5.524, 0.0], [0.0, 0.0, 46.025]], "sites_fractional": [["Ga", 0.0048, 0.4984, 0.6091], ["Ga", 0.1638, 0.8334, 0.6113], ["Ga", 0.0023, 0.0014, 0.6072], ["Ga", 0.1791, 0.335, 0.6091], ["Ga", 0.3358, 0.6647, 0.6123], ["Ga", 0.338, 0.165, 0.6086], ["Ga", 0.5062, 0.4995, 0.6096], ["Ga", 0.6731, 0.8407, 0.6115], ["Ga", 0.4991, 0.9971, 0.6115], ["Ga", 0.671, 0.3338, 0.6108], ["Ga", 0.8354, 0.6647, 0.6073], ["Ga", 0.8346, 0.1664, 0.6098], ["N", 0.169, 0.669, 0.5975], ["N", 0.3311, 0.9957, 0.5963], ["N", 0.1712, 0.166, 0.5952], ["N", 0.3412, 0.5035, 0.5954], ["N", 0.5013, 0.8317, 0.5967], ["N", 0.506, 0.3321, 0.5952], ["N", 0.6694, 0.6698, 0.5965], ["N", 0.8374, 0.0044, 0.595], ["N", 0.6668, 0.165, 0.5966], ["N", 0.8377, 0.4987, 0.5954], ["N", 0.0019, 0.8334, 0.5947], ["N", 0.0073, 0.3316, 0.5961], ["Ga", 0.1677, 0.6677, 0.5541], ["Ga", 0.3331, 0.999, 0.5537], ["Ga", 0.1675, 0.167, 0.5529], ["Ga", 0.3348, 0.5015, 0.5534], ["Ga", 0.4999, 0.8328, 0.5544], ["Ga", 0.5013, 0.3333, 0.5532], ["Ga", 0.6662, 0.6676, 0.5536], ["Ga", 0.8331, 0.0005, 0.553], ["Ga", 0.666, 0.1661, 0.5539], ["Ga", 0.8335, 0.4992, 0.5531], ["Ga", 0.001, 0.8334, 0.5527], ["Ga", 0.001, 0.3325, 0.5535], ["N", 0.0, 0.5, 0.5393], ["N", 0.1667, 0.8333, 0.5393], ["N", 0.0, 0.0, 0.5393], ["N", 0.1667, 0.3333, 0.5393], ["N", 0.3333, 0.6667, 0.5393], ["N", 0.3333, 0.1667, 0.5393], ["N", 0.5, 0.5, 0.5393], ["N", 0.6667, 0.8333, 0.5393], ["N", 0.5, 0.0, 0.5393], ["N", 0.6667, 0.3333, 0.5393], ["N", 0.8333, 0.6667, 0.5393], ["N", 0.8333, 0.1667, 0.5393], ["Ga", 0.0, 0.5, 0.4968], ["Ga", 0.1667, 0.8333, 0.4968], ["Ga", 0.0, 0.0, 0.4968], ["Ga", 0.1667, 0.3333, 0.4968], ["Ga", 0.3333, 0.6667, 0.4968], ["Ga", 0.3333, 0.1667, 0.4968], ["Ga", 0.5, 0.5, 0.4968], ["Ga", 0.6667, 0.8333, 0.4968], ["Ga", 0.5, 0.0, 0.4968], ["Ga", 0.6667, 0.3333, 0.4968], ["Ga", 0.8333, 0.6667, 0.4968], ["Ga", 0.8333, 0.1667, 0.4968], ["N", 0.1667, 0.6667, 0.4828], ["N", 0.3333, 1.0, 0.4828], ["N", 0.1667, 0.1667, 0.4828], ["N", 0.3333, 0.5, 0.4828], ["N", 0.5, 0.8333, 0.4828], ["N", 0.5, 0.3333, 0.4828], ["N", 0.6667, 0.6667, 0.4828], ["N", 0.8333, 1.0, 0.4828], ["N", 0.6667, 0.1667, 0.4828], ["N", 0.8333, 0.5, 0.4828], ["N", 0.0, 0.8333, 0.4828], ["N", 1.0, 0.3333, 0.4828], ["Ga", 0.1667, 0.6667, 0.4403], ["Ga", 0.3333, 1.0, 0.4403], ["Ga", 0.1667, 0.1667, 0.4403], ["Ga", 0.3333, 0.5, 0.4403], ["Ga", 0.5, 0.8333, 0.4403], ["Ga", 0.5, 0.3333, 0.4403], ["Ga", 0.6667, 0.6667, 0.4403], ["Ga", 0.8333, 1.0, 0.4403], ["Ga", 0.6667, 0.1667, 0.4403], ["Ga", 0.8333, 0.5, 0.4403], ["Ga", 0.0, 0.8333, 0.4403], ["Ga", 1.0, 0.3333, 0.4403], ["N", 0.0, 0.5, 0.4264], ["N", 0.1667, 0.8333, 0.4264], ["N", 0.0, 0.0, 0.4264], ["N", 0.1667, 0.3333, 0.4264], ["N", 0.3333, 0.6667, 0.4264], ["N", 0.3333, 0.1667, 0.4264], ["N", 0.5, 0.5, 0.4264], ["N", 0.6667, 0.8333, 0.4264], ["N", 0.5, 0.0, 0.4264], ["N", 0.6667, 0.3333, 0.4264], ["N", 0.8333, 0.6667, 0.4264], ["N", 0.8333, 0.1667, 0.4264], ["Ga", 0.0, 0.5, 0.3839], ["Ga", 0.1667, 0.8333, 0.3839], ["Ga", 0.0, 0.0, 0.3839], ["Ga", 0.1667, 0.3333, 0.3839], ["Ga", 0.3333, 0.6667, 0.3839], ["Ga", 0.3333, 0.1667, 0.3839], ["Ga", 0.5, 0.5, 0.3839], ["Ga", 0.6667, 0.8333, 0.3839], ["Ga", 0.5, 0.0, 0.3839], ["Ga", 0.6667, 0.3333, 0.3839], ["Ga", 0.8333, 0.6667, 0.3839], ["Ga", 0.8333, 0.1667, 0.3839], ["N", 0.1667, 0.6667, 0.37], ["N", 0.3333, 1.0, 0.37], ["N", 0.1667, 0.1667, 0.37], ["N", 0.3333, 0.5, 0.37], ["N", 0.5, 0.8333, 0.37], ["N", 0.5, 0.3333, 0.37], ["N", 0.6667, 0.6667, 0.37], ["N", 0.8333, 1.0, 0.37], ["N", 0.6667, 0.1667, 0.37], ["N", 0.8333, 0.5, 0.37], ["N", 0.0, 0.8333, 0.37], ["N", 1.0, 0.3333, 0.37], ["H", 0.3333, 1.0, 0.3478], ["H", 0.1667, 0.1667, 0.3478], ["H", 0.3333, 0.5, 0.3478], ["H", 0.5, 0.8333, 0.3478], ["H", 0.6667, 0.6667, 0.3478], ["H", 0.6667, 0.1667, 0.3478], ["H", 0.8333, 0.5, 0.3478], ["H", 0.0, 0.8333, 0.3478], ["H", 1.0, 0.3333, 0.3478], ["Ga", 0.9947, 0.5023, 0.9997], ["Ga", 0.1682, 0.8356, 0.0015], ["Ga", 0.0025, 0.0034, 0.9988], ["Ga", 0.1568, 0.3288, 0.9971], ["Ga", 0.3306, 0.6661, 0.9966], ["Ga", 0.3317, 0.1686, 0.9999], ["Ga", 0.498, 0.4994, 0.9982], ["Ga", 0.6646, 0.8352, 0.9967], ["Ga", 0.4939, 0.9966, 0.0008], ["Ga", 0.6602, 0.33, 0.0038], ["Ga", 0.8299, 0.6694, 0.0047], ["Ga", 0.8298, 0.1672, 0.0002], ["N", 0.165, 0.6668, 0.0132], ["N", 0.333, 0.0028, 0.0151], ["N", 0.1648, 0.1689, 0.0139], ["N", 0.3283, 0.4978, 0.0115], ["N", 0.4962, 0.831, 0.0129], ["N", 0.4953, 0.3341, 0.0145], ["N", 0.6635, 0.6683, 0.0137], ["N", 0.8344, 0.0009, 0.0123], ["N", 0.6625, 0.1629, 0.0153], ["N", 0.8285, 0.5013, 0.0143], ["N", 0.9986, 0.8345, 0.0137], ["N", 0.9938, 0.3359, 0.0136], ["Ga", 0.1676, 0.6666, 0.0558], ["Ga", 0.3343, 0.0013, 0.0568], ["Ga", 0.1666, 0.1678, 0.0559], ["Ga", 0.3319, 0.4994, 0.0547], ["Ga", 0.4992, 0.8324, 0.0554], ["Ga", 0.4981, 0.3335, 0.0566], ["Ga", 0.6646, 0.6669, 0.0564], ["Ga", 0.8333, 0.9997, 0.0554], ["Ga", 0.6662, 0.1651, 0.0571], ["Ga", 0.8335, 0.4999, 0.0572], ["Ga", 0.0009, 0.8349, 0.0568], ["Ga", 0.9996, 0.3334, 0.0559], ["N", 0.0, 0.5, 0.0703], ["N", 0.1667, 0.8333, 0.0703], ["N", 0.0, 0.0, 0.0703], ["N", 0.1667, 0.3333, 0.0703], ["N", 0.3333, 0.6667, 0.0703], ["N", 0.3333, 0.1667, 0.0703], ["N", 0.5, 0.5, 0.0703], ["N", 0.6667, 0.8333, 0.0703], ["N", 0.5, 0.0, 0.0703], ["N", 0.6667, 0.3333, 0.0703], ["N", 0.8333, 0.6667, 0.0703], ["N", 0.8333, 0.1667, 0.0703], ["Ga", 0.0, 0.5, 0.1129], ["Ga", 0.1667, 0.8333, 0.1129], ["Ga", 0.0, 0.0, 0.1129], ["Ga", 0.1667, 0.3333, 0.1129], ["Ga", 0.3333, 0.6667, 0.1129], ["Ga", 0.3333, 0.1667, 0.1129], ["Ga", 0.5, 0.5, 0.1129], ["Ga", 0.6667, 0.8333, 0.1129], ["Ga", 0.5, 0.0, 0.1129], ["Ga", 0.6667, 0.3333, 0.1129], ["Ga", 0.8333, 0.6667, 0.1129], ["Ga", 0.8333, 0.1667, 0.1129], ["N", 0.1667, 0.6667, 0.1268], ["N", 0.3333, 1.0, 0.1268], ["N", 0.1667, 0.1667, 0.1268], ["N", 0.3333, 0.5, 0.1268], ["N", 0.5, 0.8333, 0.1268], ["N", 0.5, 0.3333, 0.1268], ["N", 0.6667, 0.6667, 0.1268], ["N", 0.8333, 1.0, 0.1268], ["N", 0.6667, 0.1667, 0.1268], ["N", 0.8333, 0.5, 0.1268], ["N", 0.0, 0.8333, 0.1268], ["N", 1.0, 0.3333, 0.1268], ["Ga", 0.1667, 0.6667, 0.1693], ["Ga", 0.3333, 1.0, 0.1693], ["Ga", 0.1667, 0.1667, 0.1693], ["Ga", 0.3333, 0.5, 0.1693], ["Ga", 0.5, 0.8333, 0.1693], ["Ga", 0.5, 0.3333, 0.1693], ["Ga", 0.6667, 0.6667, 0.1693], ["Ga", 0.8333, 1.0, 0.1693], ["Ga", 0.6667, 0.1667, 0.1693], ["Ga", 0.8333, 0.5, 0.1693], ["Ga", 0.0, 0.8333, 0.1693], ["Ga", 1.0, 0.3333, 0.1693], ["N", 0.0, 0.5, 0.1832], ["N", 0.1667, 0.8333, 0.1832], ["N", 0.0, 0.0, 0.1832], ["N", 0.1667, 0.3333, 0.1832], ["N", 0.3333, 0.6667, 0.1832], ["N", 0.3333, 0.1667, 0.1832], ["N", 0.5, 0.5, 0.1832], ["N", 0.6667, 0.8333, 0.1832], ["N", 0.5, 0.0, 0.1832], ["N", 0.6667, 0.3333, 0.1832], ["N", 0.8333, 0.6667, 0.1832], ["N", 0.8333, 0.1667, 0.1832], ["Ga", 0.0, 0.5, 0.2257], ["Ga", 0.1667, 0.8333, 0.2257], ["Ga", 0.0, 0.0, 0.2257], ["Ga", 0.1667, 0.3333, 0.2257], ["Ga", 0.3333, 0.6667, 0.2257], ["Ga", 0.3333, 0.1667, 0.2257], ["Ga", 0.5, 0.5, 0.2257], ["Ga", 0.6667, 0.8333, 0.2257], ["Ga", 0.5, 0.0, 0.2257], ["Ga", 0.6667, 0.3333, 0.2257], ["Ga", 0.8333, 0.6667, 0.2257], ["Ga", 0.8333, 0.1667, 0.2257], ["N", 0.1667, 0.6667, 0.2396], ["N", 0.3333, 1.0, 0.2396], ["N", 0.1667, 0.1667, 0.2396], ["N", 0.3333, 0.5, 0.2396], ["N", 0.5, 0.8333, 0.2396], ["N", 0.5, 0.3333, 0.2396], ["N", 0.6667, 0.6667, 0.2396], ["N", 0.8333, 1.0, 0.2396], ["N", 0.6667, 0.1667, 0.2396], ["N", 0.8333, 0.5, 0.2396], ["N", 0.0, 0.8333, 0.2396], ["N", 1.0, 0.3333, 0.2396], ["H", 0.3333, 1.0, 0.2618], ["H", 0.1667, 0.1667, 0.2618], ["H", 0.3333, 0.5, 0.2618], ["H", 0.5, 0.8333, 0.2618], ["H", 0.6667, 0.6667, 0.2618], ["H", 0.6667, 0.1667, 0.2618], ["H", 0.8333, 0.5, 0.2618], ["H", 0.0, 0.8333, 0.2618], ["H", 1.0, 0.3333, 0.2618], ["O", 0.8341, 0.1875, 0.6512], ["O", 0.4657, 0.9772, 0.6503], ["O", 0.8169, 0.485, 0.9132], ["Er", 0.5828, 0.7961, 0.8028], ["O", 0.5587, 0.8691, 0.8471], ["Si", 0.5569, 0.4407, 0.8099], ["O", 0.9798, 0.5206, 0.9603], ["O", 0.5924, 0.4117, 0.8429], ["Er", 0.7456, 0.095, 0.8412], ["O", 0.9858, 0.4357, 0.7504], ["O", 0.4286, 0.2993, 0.8976], ["O", 0.9426, 0.3244, 0.9127], ["Er", 0.511, 0.668, 0.9304], ["O", 0.502, 0.014, 0.9594], ["Er", 0.3173, 0.9899, 0.6808], ["O", 0.606, 0.6036, 0.8017], ["Er", 0.5769, 0.1584, 0.776], ["O", 0.7776, 0.0894, 0.891], ["Si", 0.8433, 0.752, 0.9104], ["O", 0.5194, 0.4594, 0.6488], ["Si", 0.2388, 0.0109, 0.7455], ["O", 0.3472, 0.7067, 0.7923], ["O", 0.1981, 0.9744, 0.9143], ["O", 0.7187, 0.3529, 0.6504], ["O", 0.8889, 0.8213, 0.6916], ["O", 0.3217, 0.6643, 0.9562], ["O", 0.9571, 0.2709, 0.8522], ["Er", 0.2749, 0.7255, 0.7418], ["O", 0.4927, 0.7283, 0.738], ["O", 0.7841, 0.1487, 0.9604], ["O", 0.4023, 0.9589, 0.8783], ["O", 0.1603, 0.0794, 0.7635], ["O", 0.3231, 0.6471, 0.652], ["O", 0.6311, 0.3942, 0.785], ["Si", 0.6411, 0.8853, 0.7429], ["Er", 0.7992, 0.519, 0.8624], ["Er", 0.1461, 0.4777, 0.9306], ["O", 0.1025, 0.5909, 0.7081], ["O", 0.6576, 0.8218, 0.9582], ["O", 0.0557, 0.2348, 0.6934], ["Er", 0.8695, 0.0366, 0.6809], ["O", 0.5234, 0.5023, 0.9592], ["Si", 0.2281, 0.6631, 0.8168], ["O", 0.9063, 0.7126, 0.9406], ["O", 0.7537, 0.2108, 0.7513], ["O", 0.2029, 0.043, 0.7117], ["Er", 0.7495, 0.6071, 0.7644], ["Si", 0.47, 0.5867, 0.7205], ["O", 0.3166, 0.153, 0.96], ["Er", 0.7011, 0.5926, 0.6873], ["Si", 0.8478, 0.3369, 0.6621], ["Si", 0.4251, 0.8286, 0.8674], ["O", 0.8704, 0.3576, 0.6967], ["O", 0.1199, 0.2364, 0.8159], ["Er", 0.9544, 0.9921, 0.7853], ["Er", 0.9468, 0.1213, 0.9258], ["O", 0.1399, 0.1866, 0.899], ["O", 0.0297, 0.895, 0.8296], ["Er", 0.5949, 0.4074, 0.9286], ["Si", 0.9092, 0.271, 0.7622], ["O", 0.6894, 0.9495, 0.7106], ["Er", 0.1707, 0.4663, 0.6802], ["Si", 0.2674, 0.2693, 0.8317], ["O", 0.3477, 0.1784, 0.649], ["Si", 0.3694, 0.3287, 0.6616], ["Si", 0.182, 0.0109, 0.9477], ["Si", 0.295, 0.3262, 0.8928], ["O", 0.745, 0.8419, 0.7597], ["O", 0.1059, 0.6558, 0.9162], ["O", 0.5801, 0.9448, 0.7677], ["O", 0.676, 0.6355, 0.909], ["O", 0.0996, 0.3058, 0.9593], ["O", 0.1371, 0.7367, 0.8086], ["O", 0.2422, 0.3507, 0.6476], ["O", 0.4064, 0.1063, 0.7488], ["O", 0.6492, 0.1983, 0.9173], ["O", 0.8787, 0.6071, 0.8228], ["Er", 0.4863, 0.1753, 0.8585], ["O", 0.8376, 0.5503, 0.7232], ["O", 0.9893, 0.1851, 0.7545], ["O", 0.2878, 0.7137, 0.8497], ["O", 0.1898, 0.8495, 0.7505], ["O", 0.6947, 0.8875, 0.6497], ["O", 0.3713, 0.3292, 0.6958], ["O", 0.2711, 0.1367, 0.8465], ["O", 0.9112, 0.2755, 0.7983], ["O", 0.735, 0.2931, 0.8689], ["O", 0.8963, 0.9171, 0.9071], ["O", 0.0397, 0.0121, 0.9587], ["Si", 0.9703, 0.8334, 0.6616], ["O", 0.1896, 0.876, 0.9625], ["Er", 0.3098, 0.8493, 0.9242], ["Si", 0.9535, 0.5956, 0.932], ["O", 0.6446, 0.2963, 0.9645], ["O", 0.1373, 0.493, 0.8185], ["O", 0.5854, 0.5474, 0.7317], ["O", 0.5733, 0.124, 0.823], ["O", 0.79, 0.9688, 0.8141], ["Si", 0.6461, 0.1579, 0.951], ["Er", 0.1871, 0.2343, 0.7269], ["Er", 0.0792, 0.9711, 0.8742], ["O", 0.1256, 0.8484, 0.6535], ["O", 0.8515, 0.6819, 0.6474], ["O", 0.3677, 0.8551, 0.7042], ["O", 0.4247, 0.7629, 0.8997], ["O", 0.534, 0.6456, 0.6884], ["O", 0.3867, 0.343, 0.807], ["Er", 0.504, 0.8257, 0.6754], ["O", 0.9994, 0.4595, 0.6489], ["O", 0.2954, 0.3746, 0.8589], ["Si", 0.0007, 0.7571, 0.8112], ["O", 0.9861, 0.9779, 0.6473], ["Si", 0.7924, 0.2416, 0.8963], ["Si", 0.9446, 0.4894, 0.7204], ["Si", 0.037, 0.3272, 0.8226], ["O", 0.9238, 0.7326, 0.8825], ["O", 0.941, 0.7827, 0.7806], ["O", 0.2994, 0.4928, 0.7222], ["O", 0.3187, 0.459, 0.9126]]}, "definitions": "The barrier for holes is the channel's valence edge less the insulator's, and that for electrons is the insulator's conduction edge less the channel's. By our own rule, the glass's valence edge passes over one filled level for every 20 anions, which in oxides usually puts it 0.2 to 0.7 eV under the highest, and with nitrogen can put it further. Its conduction edge passes over up to as many empty levels that are spread over fewer than ten atoms.", "run_times": ["r²SCAN and HSE06 on the channel's crystal in our DFT code (4 atoms): 11 s on 16 vCPUs (Intel Xeon).", "melt, quench and vibrations of the glass with PET-MAD, 6 runs (110 atoms): 1,765 to 1,879 s each on 4 vCPUs (AMD EPYC).", "r²SCAN relaxation of the glass in our DFT code, 6 runs (110 atoms): 159 to 420 s each on 16 vCPUs (AMD EPYC, Intel Xeon).", "levels of the glass in our DFT code, once with HSE06 and twice with dielectric-dependent PBE0, 6 runs (110 atoms): 327 to 532 s each on 16 vCPUs (AMD EPYC, Intel Xeon).", "melt and quench of the insulator on the channel with PET-MAD, 10 runs (287 atoms): 1,208 to 2,146 s each on 16 vCPUs (AMD EPYC, Intel Xeon).", "r²SCAN relaxation of the stack in our DFT code, 10 runs (377 atoms): 475 to 1,125 s each on 16 vCPUs (AMD EPYC, Intel Xeon)."]}